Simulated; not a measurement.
{"formula": "V5GeSi2", "space_group": "I4/mcm", "property": "magnetic ground state among collinear orders", "method": {"name": "r²SCAN", "program": "dft", "known_error": "On metals of V to Ni other than oxides and halides in our tests, it told rightly whether a magnet has a net moment or is an antiferromagnet in 82 of 96, made strong magnets' net moments 14% too large on average, and gave moments to 13 of 22 that have no magnetic order. Its competing phases and elements may have used any of our builds. Put on one zero, their energies agreed within 0.13 meV per atom in nine of ten, but about one magnetic run in fifty ended in another state."}, "structure": {"cell": {"a": 6.197, "c": 11.032}, "sites": [["V", "4c", 0, 0, 0], ["V", "16l", 0.1642, 0.6642, 0.15], ["Ge", "4a", 0, 0, 0.25], ["Si", "8h", 0.367, 0.867, 0]], "relaxed_in": "r²SCAN", "starting_structure": "a calculated one from the Alexandria database"}, "values": {"magnetic_order": "none", "kind_of_order_is_decided_in_this_method": true, "net_moment_μB_per_formula_unit": 0.0}, "ground_state": {"method": "r²SCAN", "program": "dft", "energy_above_hull_meV_per_atom": 33}, "notes_on_the_results": {"notes": ["No lower state came from starting with parallel or opposed spins."]}}